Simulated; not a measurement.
{"formula": "ZnBeTe2", "space_group": "I-42d", "property": "Bader charges", "method": {"name": "r²SCAN+rVV10, with Bader's analysis of the density", "program": "our DFT code", "known_error": "In our tests on over 100 crystals, our DFT code's and VASP's mean charges of an element differed by 0.01 e in the median, and by about 0.3 e at most, in perchlorates, where our DFT code's match a calculation with all the electrons."}, "notes": ["A Bader charge is not an oxidation state: in a salt it's usually smaller, and in an alloy it also counts how the atoms share the space.", "Our own script averages the atoms' charges, and gives any maximum of the density on a bond between two like atoms of a non-metal or metalloid to those atoms.", "The values leave out spin–orbit coupling.", "The remaining notes are on the crystal's structure and ground state.", "The gap in r²SCAN+rVV10 is typically 20 to 30% too narrow, by our tests.", "With spin–orbit coupling a gap in r²SCAN+rVV10 is usually too narrow, so it needn't be nearer the real one than the gap without."], "structure": {"cell": {"a": 5.872, "c": 11.636}, "sites": [["Zn", "4a", 0, 0, 0], ["Be", "4b", 0, 0, 0.5], ["Te", "8d", 0.276, 0.25, 0.125]], "relaxed_in": "r²SCAN+rVV10", "starting_structure": "a calculated one from the Alexandria database"}, "values": {"mean_charges_e": {"Zn": 0.58, "Be": 1.55, "Te": -1.07}, "mean_basin_volumes_Å3": {"Zn": 16.5, "Be": 3.0, "Te": 40.4}}, "ground_state": {"method": "r²SCAN+rVV10", "program": "our DFT code", "energy_above_hull_meV_per_atom": 6, "magnetic_order": "none"}, "run_times": {"this_property": ["Our DFT code, r²SCAN+rVV10 single point with Bader charges (8 atoms, 200 k-points): 17 s on 4 vCPUs (AMD EPYC)."]}}